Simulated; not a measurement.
{"formula": "C8H5FeNO2S", "space_group": "P2_1/m", "property": "electric field gradients and quadrupole couplings", "method": {"name": "r²SCAN+rVV10", "program": "dft", "known_error": "In our tests on 74 crystals, 83 quadrupole couplings of various elements lay typically 10% from the measured ones, and within 25% four times in five, though small ones can be far off."}, "notes": ["The gradients are for atoms at rest. Vzz is the tensor's principal value of largest size. A coupling is the size of eQVzz/h, for the isotope's tabulated quadrupole moment Q (Stone, IAEA, INDC(NDS)-0833, 2021). A site's number counts its element's sites in the structure's order.", "Our tests had no ²H, and no ¹⁴N in a molecule. Where water or a CH₃, NH₃ or NH₄ group turns, a measured coupling is an average, and can be far smaller.", "The remaining notes are on the crystal's structure and ground state.", "In a crystal of molecules, the gap in r²SCAN+rVV10 was typically 35 to 45% narrower than by G₀W₀ in our tests."], "structure": {"cell": {"a": 6.196, "b": 8.759, "c": 7.811, "beta": 91.02}, "sites": [["N", "2e", 0.082, 0.25, 0.0551], ["H", "2e", 0.6378, 0.25, 0.1079], ["H", "4f", 0.303, 0.596, 0.4191], ["H", "4f", 0.3419, 0.5012, 0.0937], ["Fe", "2e", 0.9413, 0.25, 0.8368], ["C", "2e", 0.1695, 0.25, 0.1896], ["C", "2e", 0.6443, 0.25, 0.9697], ["C", "4f", 0.1024, 0.1003, 0.7603], ["C", "4f", 0.3188, 0.6692, 0.3088], ["C", "4f", 0.3404, 0.6186, 0.1352], ["O", "4f", 0.2024, -0.0002, 0.712], ["S", "2e", 0.2938, 0.25, 0.3732]], "relaxed_in": "r²SCAN+rVV10", "starting_structure": "a measured one from the Crystallography Open Database"}, "values": {"sites": {"N": {"Vzz_1e21_V_per_m2": -0.58, "asymmetry": 0.2, "Vzz_axis": "at 19° to its shortest bond (to C)", "isotope": "14N", "quadrupole_coupling_size_MHz": 0.285, "highest_NQR_line_MHz": 0.228}, "H1": {"Vzz_1e21_V_per_m2": 2.81, "asymmetry": 0.03, "isotope": "2H", "quadrupole_coupling_size_MHz": 0.194, "highest_NQR_line_MHz": 0.147}, "H2": {"Vzz_1e21_V_per_m2": 2.86, "asymmetry": 0.02, "isotope": "2H", "quadrupole_coupling_size_MHz": 0.198, "highest_NQR_line_MHz": 0.149}, "H3": {"Vzz_1e21_V_per_m2": 2.94, "asymmetry": 0.04, "isotope": "2H", "quadrupole_coupling_size_MHz": 0.203, "highest_NQR_line_MHz": 0.155}, "Fe": {"Vzz_1e21_V_per_m2": 9.12, "asymmetry": 0.37}, "C1": {"Vzz_1e21_V_per_m2": -2.83, "asymmetry": 0.06}, "C2": {"Vzz_1e21_V_per_m2": 3.68, "asymmetry": 0.28}, "C3": {"Vzz_1e21_V_per_m2": -6.71, "asymmetry": 0.08}, "C4": {"Vzz_1e21_V_per_m2": 3.4, "asymmetry": 0.32}, "C5": {"Vzz_1e21_V_per_m2": 2.63, "asymmetry": 0.32}, "O": {"Vzz_1e21_V_per_m2": 1.53, "asymmetry": 0.75, "isotope": "17O", "quadrupole_coupling_size_MHz": 0.946, "highest_NQR_line_MHz": 0.261}, "S": {"Vzz_1e21_V_per_m2": 21.3, "asymmetry": 0.01, "isotope": "33S", "quadrupole_coupling_size_MHz": 35.8, "highest_NQR_line_MHz": 17.9}}}, "ground_state": {"method": "r²SCAN+rVV10", "program": "dft", "energy_above_hull_meV_per_atom": 332, "magnetic_order": "none"}, "notes_on_the_results": {"notes": ["By Löwdin's projections, N's p orbital along the axis of Vzz holds 1.37 electrons, and the two across it 1.31 each on average. These counts move charge from anions to cations, so they compare only between sites with like neighbours, and to about 0.03 electron. In our tests an imbalance of under 0.2 electron followed the gradient poorly."]}, "run_times": {"this_property": ["r²SCAN+rVV10 single point with electric field gradients (36 atoms, 96 k-points): 17 s on 16 vCPUs (AMD EPYC).", "r²SCAN+rVV10 single point (36 atoms, 96 k-points): 22 s on 16 vCPUs (AMD EPYC).", "Together these used 10 vCPU-minutes."]}}